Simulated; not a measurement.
{"fragment": "W(CH3)2(CH)", "formula": "WC3H7", "face": "W(110)", "about": "Part of a network of reactions for the thermal atomic layer deposition of W on itself. The slab was cut from the crystal at rev-vdW-DF2's lattice (a = 3.172 Å), and is 6.7 Å thick, with its lowest 50% of atoms held. In rev-vdW-DF2's tests of this slab with Cl, CO and an adatom, a finer k-mesh than the energies' moved an energy of adsorption by up to 0.04 eV (2.1%), a wider cell (where the site was the same) by 0.010 eV (0.5%), and more held layers by 0.02 eV (0.8%), where the percentages are of those energies' mean size.", "method": "Plane-wave PAW DFT. rev-vdW-DF2 made the structures and vibrations, from starts that learned potentials proposed, and r²SCAN+rVV10, optB88-vdW and RPBE are single points on those structures. optB88-vdW is close kin to rev-vdW-DF2, so their agreement shows little, and RPBE has no dispersion, so it binds large fragments too weakly. A star marks what is adsorbed. Each fragment is alone in its cell on a clean face, where a film that grows is crowded and rough. Energies are electronic, with no zero-point energy unless they say so. The slab is W64, with its lowest 32 atoms held, in a cell of 1.14 nm² by 25 Å, with a dipole correction. Its k-mesh is 3×3 for structures and 3×3 for energies, which are extrapolated from a Gaussian smearing of 0.2 eV. Each energy had a search for lower electronic states. rev-vdW-DF2's also tested for a magnet, and the other methods have spin only where it found one. Free molecules and solids were relaxed in rev-vdW-DF2 too, in cells and meshes of their own, and each method has one cutoff for them and the slab. Atoms count as bonded within 1.22 times the sum of their covalent radii plus 0.1 Å, and hollows of different stacking aren't told apart. Wavenumbers are with the slab held still, so by the reduced mass the stretch of a bond to one of its atoms is too low, by up to about half where that atom is much the lighter.", "search": "The learned potential PET-MAD relaxed 112 starts, which were made by docking it at random sites. It then tried 64 changes to the lowest. Another learned potential relaxed 144 more starts. DFT relaxed 5 of the proposed structures.", "known_errors": ["Against 9 binding energies of H, O and small molecules on Ru, Rh and Ir, derived from measurements, the mean absolute error was 0.33 eV (29% of the mean size) in rev-vdW-DF2, 0.49 (43%) in r²SCAN+rVV10, 0.33 (29%) in optB88-vdW and 0.29 (25%) in RPBE. In rev-vdW-DF2, all of them were too strong. RPBE's error is mostly that of NH₃ and two alkanes, which it binds too weakly or not at all. In rev-vdW-DF2, 7 differences between them of over 0.2 eV (0.61 on average) were 25% off, and 100% had the right sign. So rev-vdW-DF2 missed our pass mark (0.2 eV and 25%, with differences under 50% off and 85% right in sign). Trends between faces are barely tested. No measured case had a halogen, a precursor or a large ligand, or was on Mo or a compound.", "In all 26 whole reactions that were checked against tabulated enthalpies (of metal halides, carbonyls and RuO₄), all four methods put the way from the gaseous precursor to the film too far uphill, by a mean 1.6 to 1.9 eV a molecule (47% to 57% of the mean size). Their spread doesn't show this error, and how it's shared among the steps is unknown.", "A random 75 early fragments were searched again, about three times as hard and from another seed. In rev-vdW-DF2 that found a state over 0.1 eV lower (3% of a mean formation energy) in 6 of them, by at most 0.8 eV. The larger ones among them had had about 50 to 65 starts on PET-MAD, where later ones have 112."], "first_starts_that_became_something_else_on_PET-MAD": {"W(CH3)(CH)* + CH3*": 6}, "formation_energy_eV": {"reaction": "W(solid) + 3 CH4(g) → W(CH3)2(CH)* + 2.5 H2(g)", "rev-vdW-DF2": 1.24, "r²SCAN+rVV10": 1.11, "optB88-vdW": 1.25, "RPBE": 2.26, "range": "1.15 eV, 78% of their mean size (0.14 eV without RPBE)", "signs": "agree"}, "in_rev-vdW-DF2": {"bonded": "W to 4 W; C to 1 W; H to 1 W; C to 3 W", "bonds_to_the_slab_Å": {"W1–W(s)": [2.54, 2.71, 2.92, 3.03], "C2–W(s)": [2.47], "H5–W(s)": [2.1], "C10–W(s)": [2.18, 2.21, 2.29]}, "own_bonds_Å": {"W1–C2": 2.15, "C2–H5": 1.15, "W1–C6": 2.14, "W1–C10": 2.1}, "bader_charge_e": -0.95, "bader_charges_e": {"W1": 1.02, "C2": -0.52, "C6": -0.44, "C10": -1.16}, "work_function_eV": {"clean": 5.02, "with_it": 4.4}, "d_band_centre_of_the_bonded_atoms_when_clean_eV": 0.0, "largest_move_of_a_slab_atom_Å": 0.16, "wavenumbers_cm-1": "66 71 83 118 133 146 161 262 313 366 416 448 475 497 511 529 578 611 642 680 1121 1233 1257 1345 1371 1377 2399 2830 2844 2874 2953 2973 3018", "poses_and_their_eV_above_it_on_the_structures_mesh": [["W to 4 W; C to 1 W; H to 1 W; C to 3 W", 0.0], ["W to 4 W; C to 2 W; H to 1 W; C to 3 W", 0.49]], "structure_Å": "W1 0.00 0.00 2.05; C2 1.60 -1.33 2.61; H3 1.17 -2.14 3.21; H4 2.07 -0.57 3.27; H5 2.52 -1.81 2.13; C6 -0.32 1.38 3.65; H7 -0.62 0.77 4.53; H8 -1.07 2.16 3.49; H9 0.64 1.88 3.89; C10 -1.97 -0.44 1.47; H11 -2.60 -0.77 2.33; W(s) 1.92 -1.40 0.16; W(s) 1.00 1.20 0.04; W(s) -0.79 -1.52 -0.05; W(s) -1.76 1.21 0.06; W(s) -3.53 -1.37 0.08"}, "run_times": ["a search for a fragment's poses with the learned potential PET-MAD (75 atoms): 366 s on 16 vCPUs (AMD EPYC).", "relaxations with a learned potential, and not DFT (75 atoms): 25 s on one shared H100.", "rev-vdW-DF2 relaxation of a slab, 6 runs (64 to 75 atoms): 78 to 801 s each on 16 vCPUs (AMD EPYC, Intel Xeon).", "rev-vdW-DF2 single point on a slab, with a search for lower electronic states, 3 runs (64 to 75 atoms): 122 to 413 s each on 16 vCPUs (AMD EPYC, Intel Xeon).", "r²SCAN+rVV10 single point on a slab, with a search for lower electronic states, 2 runs (64 to 75 atoms): 151 to 512 s each on 16 vCPUs (AMD EPYC, Intel Xeon).", "optB88-vdW single point on a slab, with a search for lower electronic states, 2 runs (64 to 75 atoms): 45 to 103 s each on 16 vCPUs (AMD EPYC, Intel Xeon).", "RPBE single point on a slab, with a search for lower electronic states, 2 runs (64 to 75 atoms): 29 to 77 s each on 16 vCPUs (AMD EPYC, Intel Xeon).", "rev-vdW-DF2 force constants of an adsorbate by finite differences in the DFT code, 2 runs (75 atoms): 1,302 to 1,633 s each on 16 vCPUs (AMD EPYC, Intel Xeon)."]}